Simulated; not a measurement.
{"formula": "TaWSe4", "space_group": "P-6m2", "property": "magnetic ground state among collinear orders", "method": {"name": "r²SCAN+rVV10", "program": "dft", "known_error": "On metals with no moment on V to Ni or in an f shell in our tests, it told rightly whether a magnet has a net moment or is an antiferromagnet in 4 of 7, gave moments to 7 of 18 that have no magnetic order, and made weak magnets' moments several times too large. Its competing phases and elements may have used any of our builds. Put on one zero, their energies agreed within 0.13 meV per atom in nine of ten, but about one magnetic run in fifty ended in another state."}, "notes": ["The moments are spins alone, and a site's is that within a sphere whose radius is about 0.4 of its atom's shortest bond.", "The values with spin–orbit coupling rest on a further run, with no atom moved and the spins started along c. All the others leave it out.", "The magnetic orders were compared without spin–orbit coupling, which is strong on Ta, and can change which is lowest."], "caution": "Some of these results are doubtful; see the notes after them.", "structure": {"cell": {"a": 3.381, "c": 13.038}, "sites": [["Ta", "1a", 0, 0, 0], ["W", "1b", 0, 0, 0.5], ["Se", "2h", "1/3", "2/3", 0.1295], ["Se", "2i", "2/3", "1/3", 0.3746]], "relaxed_in": "r²SCAN+rVV10", "starting_structure": "a calculated one from the Materials Project"}, "values": {"magnetic_order": "ferromagnetic", "kind_of_order_is_decided_in_this_method": false, "net_moment_μB_per_formula_unit": 0.7, "magnetisation_T": 0.063, "site_moments_μB": {"Ta": 0.34}, "spin_polarisation_at_fermi_level_percent": -31, "with_spin_orbit": {"sizes_of_spin_moments_μB": {"Ta": 0.29}, "net_spin_moment_μB_per_formula_unit": 0.6}, "without_it_on_the_same_k_points": {"sizes_of_spin_moments_μB": {"Ta": 0.37}, "net_spin_moment_μB_per_formula_unit": 0.76}, "list_of_orders": [{"order": "spins opposed in all of the Ta–Ta pairs at 13.06 Å", "energy_meV_per_magnetic_atom": -0.1}, {"order": "spins opposed in half of the Ta–Ta pairs at 13.06 Å", "energy_meV_per_magnetic_atom": -0.1}, {"order": "parallel spins", "energy_meV_per_magnetic_atom": 0}, {"order": "no moments", "energy_meV_per_magnetic_atom": 21}]}, "ground_state": {"method": "r²SCAN+rVV10", "program": "dft", "energy_above_hull_meV_per_atom": 19}, "notes_on_the_results": {"notes": ["By their coarse meshes of k-points, the list's energies can be several meV off.", "The polarisation is averaged over about 0.1 eV, and is negative since it favours the minority spin.", "The crystal lies 19 meV per atom above another structure of this formula, one from our own calculations in space group Pm.", "The magnetic order is undecided, since the lowest states are too close to rank with confidence. One of them has opposed spins and no net moment, and the values are for another. DFT often gives a metal weak moments that the real one lacks, so this one's may not be real.", "This is the lowest state found from six collinear starts. The list's distances and energies, per Ta, are from rougher runs with fewer k-points, on the structure relaxed from parallel spins. With the two compared states relaxed and with the full k-points, the best other state lies within 0.1 meV per Ta of it.", "Spin–orbit coupling takes the ground state's density of states at the Fermi level from 0.26 to 0.32 per eV per atom."]}}